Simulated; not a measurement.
{"formula": "MgV2O6", "space_group": "C2/m", "property": "lattice thermal conductivity", "of": {"temperature_K": 600}, "method": {"name": "the phonons' Boltzmann equation with three-phonon, four-phonon and isotope scattering, and wave-like tunnelling between branches, on forces from r²SCAN", "program": "The DFT code, phono3py 4.13 and FourPhonon 1.3, with our own scripts for the force constants", "known_error": "In our test of r²SCAN near 300 K on 7 crystals with such strongly damped phonons, it was typically a factor of 1.4 from the measured value, and mostly too low."}, "notes": ["The conductivity is a mean over directions, for the perfect lattice as it is at 0 K, whether or not that survives to this temperature.", "The force constants were fitted to the forces in 158 randomly displaced supercells, with Born charges found by perturbation theory with r²SCAN.", "The strongest bonds set the cubic forces' share, which says little of a loosely held atom.", "The carriers' medians are weighted by the heat that each mode carries, and that of the free path needn't be the product of the other two. These medians follow whichever modes still carry the heat, so more scattering can raise them.", "Branches are counted from the lowest at each wavevector.", "The phonons' mesh has 1,050 wavevectors, and a listed mode's share of the heat is that of all its equivalent wavevectors together. The modes nearest Γ also stand for the longer waves that the mesh misses, so their shares, and those of the lowest frequencies, depend on the mesh. The four-phonon rates are sampled at random, so the lifetime and share of a mode that is scattered mostly that way can be far off.", "Tunnelling between branches is in the conductivity, and is left out of the shares of the heat and of the medians. Tunnelling isn't calculated again for any figure in grains, with one isotope or without four-phonon scattering.", "The grains' walls are taken to scatter every phonon.", "Wavevectors q are in the reciprocal axes of the conventional cell.", "The remaining notes are on the crystal's structure and ground state.", "A real form can lie above another if it is made at high pressure or temperature. DFT can also misrank two forms, as r²SCAN puts rutile above anatase, and hcp Co above bcc.", "In our tests on thirteen oxides of pentavalent V, the gap in r²SCAN was from 13% narrower than the measured one to 30% wider, and more often wider."], "caution": "Some of these results are doubtful; see the notes after them.", "values": {"conductivity_W_per_m_K": 3.2, "conductivity_by_axis_W_per_m_K": {"a": 2.7, "b": 4.3, "c": 2.7}, "principal_conductivities_W_per_m_K": [2.2, 2.9, 4.3], "isotopically_pure_conductivity_W_per_m_K": 3.2, "conductivity_in_100_nm_grains_W_per_m_K": 3.0, "lattice_thermal_diffusivity_mm2_per_s": 0.95, "isochoric_heat_capacity_MJ_per_m3_K": 3.32, "heat_carriers": {"median_free_path_nm": 2.1, "median_speed_km_per_s": 3.4, "median_lifetime_ps": 0.67, "percent_of_heat_capacity_that_carries_half_the_heat": 4.6}, "frequency_below_which_heat_is_carried_cm-1": {"50%": 135, "90%": 743}, "percent_of_heat_by_frequency_cm-1": {"0 to 100": 40, "100 to 200": 23, "200 to 300": 6, "300 to 400": 5, "400 to 500": 6, "500 to 600": 4, "600 to 700": 6, "700 to 800": 4, "800 to 900": 4, "over 900": 3}, "percent_of_heat_by_branch": {"1": 18, "2": 18, "3": 17, "4": 5, "5": 3, "6": 2, "7 to 27": 37}, "modes_that_carry_the_most_heat": [{"branch": 2, "at": "q = (1/5, 0, −1/7)", "equivalent_wavevectors": 2, "frequency_cm-1": 34, "speed_km_per_s": 3.9, "lifetime_ps": 24, "percent_of_heat": 2.4}, {"branch": 3, "at": "q = (1/5, 1/15, −1/7)", "equivalent_wavevectors": 4, "frequency_cm-1": 77, "speed_km_per_s": 6.7, "lifetime_ps": 3.1, "percent_of_heat": 1.5}, {"branch": 1, "at": "q = (1/5, 0, −1/7)", "equivalent_wavevectors": 2, "frequency_cm-1": 31, "speed_km_per_s": 4.0, "lifetime_ps": 13, "percent_of_heat": 1.4}, {"branch": 3, "at": "q = (1/5, 0, 0)", "equivalent_wavevectors": 2, "frequency_cm-1": 40, "speed_km_per_s": 5.1, "lifetime_ps": 7.5, "percent_of_heat": 1.2}, {"branch": 3, "at": "q = (0, 1/15, 0)", "equivalent_wavevectors": 2, "frequency_cm-1": 47, "speed_km_per_s": 7.0, "lifetime_ps": 4.2, "percent_of_heat": 1.1}, {"branch": 3, "at": "q = (0, 0, 1/7)", "equivalent_wavevectors": 2, "frequency_cm-1": 43, "speed_km_per_s": 6.3, "lifetime_ps": 4.2, "percent_of_heat": 1.1}, {"branch": 3, "at": "q = (0, 1/15, 1/7)", "equivalent_wavevectors": 4, "frequency_cm-1": 67, "speed_km_per_s": 6.7, "lifetime_ps": 2.0, "percent_of_heat": 0.9}, {"branch": 3, "at": "q = (1/5, 1/15, 0)", "equivalent_wavevectors": 4, "frequency_cm-1": 64, "speed_km_per_s": 6.2, "lifetime_ps": 2.3, "percent_of_heat": 0.9}], "heat_capacity_weighted_anharmonic_linewidth_percent_of_frequency": 7.2, "cubic_forces_at_classical_thermal_displacements_percent_of_harmonic": 20, "four_phonon_percent_of_heat_carrying_phonons_scattering": 16, "tunnelling_percent_of_conductivity": 25}, "structure": {"cell": {"a": 9.326, "b": 3.44, "c": 6.784, "beta": 111.57}, "sites": [["Mg", "2a", 0, 0, 0], ["V", "4i", 0.1952, 0, 0.6596], ["O", "4i", 0.0417, 0, 0.7267], ["O", "4i", 0.3085, 0, 0.4364], ["O", "4i", 0.3489, 0, 0.8854]], "relaxed_in": "r²SCAN", "starting_structure": "a measured one from the Crystallography Open Database"}, "ground_state": {"method": "r²SCAN", "program": "dft", "energy_above_hull_meV_per_atom": 13, "magnetic_order": "none"}, "notes_on_the_results": {"notes": ["The direction of the lowest principal value lies 33° from the normal to b and c.", "The conductivity would be 16% higher without four-phonon scattering, and 1% lower in the relaxation-time approximation.", "Our own correction for the longest sound waves, which phono3py's mesh samples poorly, gives 6% of the conductivity.", "At 600 K its phonons are strongly damped. Heat then also shifts their frequencies, which is left out, and can change the value by a third or more.", "A separate calculation of its harmonic spectrum, by frozen waves, found no imaginary mode at its own wavevectors.", "The remaining notes are on the crystal's structure and ground state.", "The crystal lies 13 meV per atom above another structure of this formula, one built by analogy with a form of NiV₂O₆, in space group C2/c."]}, "run_times": {"this_property": ["Drawing of randomly displaced supercells: 2 s on 4 vCPUs (Intel Xeon).", "r²SCAN single point, 162 runs: from 8 s (27 atoms, 2×2×2 k-mesh) to 89 s (45 atoms, 12 k-points) on 4 vCPUs, summing to 73 min.", "r²SCAN DFPT permittivity and Born charges with their ground state (9 atoms, 108 k-points, 160-point k-mesh for the field's response in a reduced basis): 2.0 min on 16 vCPUs (AMD EPYC).", "phono3py and FourPhonon, phonon Boltzmann transport with three-phonon scattering and randomly sampled four-phonon processes, after a fit of force constants to given forces (9 atoms, 1,050 three-phonon q-points): 5.5 min on 16 vCPUs (AMD EPYC).", "Together these used 6.9 vCPU-hours."]}}